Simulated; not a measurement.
{"property": "capture of carriers at a defect's level", "host": "germanium", "formula": "Ge", "space_group": "Fd-3m", "defect": "Bi on a site of Ge next to S on a site of Ge", "symbol": "Bi_Ge–S_Ge", "level": "(+1/0)", "series": ["Capture at the levels of Bi_Ge–S_Ge in germanium", "Capture at the (+1/0) level of Bi_Ge in germanium, alone and with a neighbouring defect", "Capture at the (+1/0) level of S_Ge in germanium, alone and with a neighbouring defect"], "method": "Every value is calculated by DFT, and not measured, in our plane-wave PAW DFT code. Each is under its method's name: the screened hybrid HSE06; DD-r²SCAN, which is r²SCAN with a share of 1/ε∞ = 0.065 of unscreened exact exchange; the middle-range hybrid HISS; or plain r²SCAN, whose gap is too narrow. The cell has 216 sites, on the measured lattice (at 298 K, doi:10.1107/S0021889875010965), with a shifted 2×2×2 k-mesh and smooth cutoffs centred on 360 eV (HSE06 and HISS) and 390 eV (DD-r²SCAN and r²SCAN). The defect's runs and the band edges take large frozen cores for Ge. Each charge's start came from a search of many sites, shapes and spins in r²SCAN and HSE06, on an earlier build. HSE06 relaxed those starts. To find two states that a downhill path joins, one charge's structure is then given the other charge and relaxed. Each method relaxed both states at those spins, and followed each along the line through the minima, with closed shells kept unpolarised. Lower electronic states were searched for at both minima's structures, and not at the other points. The points take a looser SCF tolerance than the default, which moved a test's energy by under 0.2 meV. Where the carrier leaves its orbital on the defect, the difference of the two curves is extended as a straight line. Levels have Kumagai and Oba's correction (Phys. Rev. B 89, 195205), and count from that method's own band edges. Cross-sections follow Alkauskas, Yan and Van de Walle (Phys. Rev. B 90, 075202), on each method's anharmonic curves. All take HSE06's electron–phonon coupling with the bands within 26 meV of the edge, uncorrected for the cell's charge, and a point charge's Sommerfeld factor at HSE06's harmonic mean mass. That analysis is by our own code. There is no spin–orbit coupling, dispersion term, vibrational entropy or narrowing of the gap by vibrations.", "lab_check": {"result": "This kind missed most of the marks that were set before it was compared with measurements. Only its levels passed. The figures are HSE06's, mostly for Si, Ge and GaN, and no gate oxide or silicon nitride was checked.", "levels": "Passed in HSE06 and DD-r²SCAN, and missed in the other two. 55 of 57 were found, and missed by 0.13 eV on average (10% of the gap), and by up to 0.67. DD-r²SCAN's missed by 0.13, HISS's by 0.18 and r²SCAN's by 0.28. Differences within a host missed by 0.14 eV, which is 90% of their mean size, though those over 0.2 eV had the right sign in 93% of pairs. The only three in oxides (Ga₂O₃ and ZnO) were all about 0.4 eV too shallow (34 to 71% of their depth). HSE06's gaps of GaN and AlN are 8% too narrow, and the other hybrids' 5 to 16% too wide. Oxides' gaps may be further off.", "relaxation_energies": "Missed. 20 were too large by 0.17 eV on average (53% of the measured mean), as an offset and not a factor, and the other hybrids' were larger still. In GaN about 0.07 eV of that comes from how the measured ones are defined. Changes within a host were good to 28%, and those over 0.1 eV had the right sign in 96% of pairs. Ten phonon energies were 37% too low, largely as they leave out the ions beyond the cell.", "light": "Missed. All 16 energies were too low, by 0.45 eV on average (17%; DD-r²SCAN's missed by 12% and HISS's by 11%) and by up to 1.3 in ZnO, though changes over 0.2 eV within a host all had the right sign. Ten widths in GaN were within 11% on average, but their order was unreliable.", "cross_sections": "Missed badly. 30 of 44 got a value. The 16 that release under three times their relaxation energy were off by a median factor of 10, and by up to 10⁵. The other 14 were off by a median factor of about 6,000, and by up to 10¹⁰ or more, nearly all too low, as were all 7 at attractive centres.", "barriers": "Missed. The cross-sections' own had a value for only 11, which missed by 0.02 eV on average, or as much as their size. Of the 16 classical barriers on the curves, 8 were under 0.1 eV, and the rest were 0.12 to 2.3 eV. So a high barrier or a small cross-section here doesn't show that the real capture is slow."}, "known_error": "A random sample, of 69 levels of 25 defects, was repeated in HSE06 in a cell about twice as large, at one k-point. In gaps over 2 eV the levels moved by 0.3% of the gap on average, the relaxation energies by 1.5% of their mean and the barriers by 5% of theirs. In narrower gaps those were 1.3%, 7% and 27%, the last mostly in a few cases. Cross-sections typically moved under twofold, but at worst by over 10⁵ (in Ge). By the later, fuller set of those repeats, about one in nine distances between the minima, and one in seven Huang–Rhys factors, moved by 10% or more. Searching 26 crossings in all coordinates changed their barriers by about 20% of their mean, and lowered 5 by over 0.1 eV. In a small cell, VASP's HSE06 repeated 172 sums of the two relaxation energies to 0.3% of their mean in the wider gaps, and to 0.5% in the narrower. In one more it ended in another electronic state, and was 55% higher. A barrier that rests on an extended curve is rough. Searching 61 defects again, with three times the random moves, found a lower state at 7 of their 183 stable charges (4%).", "definitions": "Q is the mass-weighted distance along the straight line from the higher charge's minimum (x = 0) to the lower's (x = 1). A charge's relaxation energy is its energy at the other's structure above its own minimum. Its phonon energy is from the cell's curvature along Q about that minimum, and its Huang–Rhys factor counts the phonons in its relaxation. A barrier on the curves is the least classical energy at which the two states meet, with the carrier at its band's edge. Tunnelling or a crossing off the line can make a real activation energy far lower, and a repulsive centre's field adds to it. Marcus's is (released − λ)²/4λ, for the mean relaxation energy λ, where the two are within twofold. A capture is inverted if it releases more than the final charge's relaxation energy. Light's energies are vertical ones, between the level and that band's edge. They're given where they lie in the gap and both charges keep the carrier on the defect, and don't show that it glows. A width is at half height, for a Gaussian. It takes one vibration along the line for all those in the cell, and so is narrower than they would give wherever soft and stiff ones both take part. A cross-section is for direct capture by many phonons alone, into one final structure, and is the coefficient over √(3kT/m), with the density-of-states mass. It leaves out capture through excited or hydrogen-like states, other vibrations, Auger capture and light, so a real one can be far larger. The carrier is taken to be in its band, though many oxides trap holes by themselves. A host's atom between the sites, with an empty site beside it, has sometimes just swung aside by about 1 Å, with its bonds whole. A small v is a vacancy.", "notes_with_values_in_HSE06_unless_they_name_another_method": ["Some of these results are doubtful; see the notes after them."], "band_gap_eV": {"HSE06": 0.79, "DD-r²SCAN": 0.7, "HISS": 1.06, "r²SCAN": 0.45}, "level_above_valence_band_eV": {"HSE06": 0.71, "DD-r²SCAN": 0.61, "HISS": 0.91}, "distance_between_the_minima_u½Å": {"HSE06": 4.04, "DD-r²SCAN": 3.69, "HISS": 3.99}, "longest_move_of_an_atom_Å": {"HSE06": 0.25, "DD-r²SCAN": 0.24, "HISS": 0.27}, "states": [{"charge": 1, "net_spin_μB": 0, "structure_in_HSE06": "One S lies between the sites, with 3 Ge at 2.39 Å. One Bi lies 0.33 Å from a 4-fold site of Ge, with 3 Ge at 2.69 Å and 1 S at 3.23 Å. A 4-fold site of Ge is empty, 1.12 Å from the S and 2.12 Å from the Bi. Those two atoms are 3.23 Å apart.", "relaxation_energy_eV": {"HSE06": 0.33, "DD-r²SCAN": 0.28, "HISS": 0.39}, "phonon_energy_meV": {"HSE06": 14, "DD-r²SCAN": 14, "HISS": 16}, "Huang_Rhys_factor": {"HSE06": 23.0, "DD-r²SCAN": 19.0, "HISS": 24.0}}, {"charge": 0, "net_spin_μB": 1, "structure_in_HSE06": "One S lies between the sites, with 3 Ge at 2.31 to 2.64 Å. One Bi lies 0.41 Å from a 4-fold site of Ge, with 3 Ge at 2.69 to 2.71 Å and 1 S at 3.19 Å. A 4-fold site of Ge is empty, 1.17 Å from the S and 2.04 Å from the Bi. Those two atoms are 3.19 Å apart.", "relaxation_is_a_rough_one_from_an_extended_curve_in": "HSE06, DD-r²SCAN and HISS", "relaxation_energy_eV": {"HSE06": 0.22, "DD-r²SCAN": 0.17, "HISS": 0.19}, "phonon_energy_meV": {"HSE06": 9, "DD-r²SCAN": 9, "HISS": 11}, "Huang_Rhys_factor": {"HSE06": 23.0, "DD-r²SCAN": 20.0, "HISS": 17.0}}], "electron_capture": {"reaction": "Bi_Ge–S_Ge(+1) + e⁻ → Bi_Ge–S_Ge(0)", "centre": "attractive", "energy_released_eV": {"HSE06": 0.08, "DD-r²SCAN": 0.09, "HISS": 0.15}, "barrier_rests_on_an_extended_curve_in": "HSE06, DD-r²SCAN and HISS", "barrier_on_the_curves_eV": {"HSE06": 0.02, "DD-r²SCAN": 0.01, "HISS": 0.0}, "Marcus's_barrier_eV": {"HSE06": 0.03, "DD-r²SCAN": 0.02}, "absorbed_light_that_frees_the_carrier_eV": {"HSE06": 0.41, "DD-r²SCAN": 0.38, "HISS": 0.54}, "doubts_on_the_cross_section": "A value over 2.0e-13 cm² passes what s-wave scattering allows at 300 K, so it only shows that the capture is very fast.", "direct_multiphonon_cross_section_at_300_K_cm²": {"HSE06": 1.2e-13, "DD-r²SCAN": 2.5e-13, "HISS": 5e-13}, "its_range_among_the_hybrids_in_decades": 0.6, "in_HSE06": {"coupling_eV_per_u½Å": 0.035, "coupling_taken_at": "Bi_Ge–S_Ge(0)", "Sommerfeld_factor_at_300_K": 3.8, "coefficient_at_300_K_cm³_per_s": 3e-06, "cross_section_cm²": {"150 K": 1.3e-13, "450 K": 9.2e-14}, "its_activation_energy_near_300_K_eV": -0.01}}, "hole_capture": {"reaction": "Bi_Ge–S_Ge(0) + h⁺ → Bi_Ge–S_Ge(+1)", "centre": "neutral", "energy_released_eV": {"HSE06": 0.71, "DD-r²SCAN": 0.61, "HISS": 0.91}, "barrier_rests_on_an_extended_curve_in": "HSE06, DD-r²SCAN and HISS", "barrier_on_the_curves_eV": {"HSE06": 0.09, "DD-r²SCAN": 0.07, "HISS": 0.15}, "Marcus's_barrier_eV": {"HSE06": 0.18, "DD-r²SCAN": 0.16}, "emitted_light_eV": {"HSE06": 0.39, "DD-r²SCAN": 0.33, "HISS": 0.52}, "its_width_at_0_K_eV": {"HSE06": 0.16, "DD-r²SCAN": 0.16, "HISS": 0.18}, "direct_multiphonon_cross_section_at_300_K_cm²": {"HSE06": 1.3e-15, "DD-r²SCAN": 2.3e-15, "HISS": 1.9e-16}, "its_range_among_the_hybrids_in_decades": 1.1, "in_HSE06": {"coupling_eV_per_u½Å": 0.031, "coupling_taken_at": "Bi_Ge–S_Ge(0)", "Sommerfeld_factor_at_300_K": 1.0, "coefficient_at_300_K_cm³_per_s": 2.5e-08, "cross_section_cm²": {"150 K": 1.3e-16, "450 K": 2.8e-15}, "its_activation_energy_near_300_K_eV": 0.06}}, "agreement_between_methods": {"the_level_lies": {"in the gap's upper half": "HSE06, DD-r²SCAN and HISS"}, "the_lower_barrier_on_the_curves_is": {"the electron's": "HSE06, DD-r²SCAN and HISS"}, "the_electron's_capture_is": {"not inverted": "HSE06, DD-r²SCAN and HISS"}, "the_hole's_capture_is": {"inverted": "HSE06, DD-r²SCAN and HISS"}, "range_of_λ_among_the_hybrids_as_percent_of_its_mean": 24}, "atoms_in_HSE06": {"orbital_that_takes_the_carrier": "By Löwdin's projections at x = 0.75 and one k-point, which can make like atoms differ, it has 29% on Ge1 (mostly p) and 11% on S1 (mostly p), and 22% on the half of the atoms that is furthest from the defect.", "bonds_and_near_distances_that_change_most_Å_from_+1_to_0": ["Ge1–S1 2.393 → 2.638", "Ge2–S1 2.393 → 2.315", "Ge3–S1 2.393 → 2.315", "Ge8–Ge2 2.471 → 2.439", "Ge3–Ge9 2.471 → 2.439", "Ge10–Ge11 2.475 → 2.446"], "columns": "atom | place at x = 0, in Å from the defect's middle | move to x = 1, in Å | moments at x = 0 and 1, in μB", "nearest_atoms": ["S1 | 0.84 -0.84 0.84 | 0.22 0.09 -0.09 | 0.00 0.11", "Bi1 | -1.03 1.03 -1.03 | -0.01 -0.07 0.07 | 0.00 0.02", "Ge1 | -1.21 -1.71 1.71 | -0.08 0.11 -0.11 | 0.00 0.30", "Ge2 | 1.71 1.21 1.71 | 0.10 0.03 -0.04 | 0.00 0.03", "Ge3 | 1.71 -1.71 -1.21 | 0.10 0.04 -0.03 | 0.00 0.03", "Ge4 | 0.19 2.72 -2.72 | -0.01 -0.04 0.04 | 0.00 0.02", "Ge5 | -2.72 2.72 0.19 | 0.00 -0.03 0.02 | 0.00 0.00", "Ge6 | -2.72 -0.19 -2.72 | 0.00 -0.02 0.03 | 0.00 0.00", "Ge7 | 0.22 -3.10 3.10 | -0.07 0.10 -0.10 | 0.00 0.01", "Ge8 | 3.00 2.62 0.14 | 0.05 0.04 -0.01 | 0.00 0.01", "Ge9 | 3.00 -0.14 -2.62 | 0.05 0.01 -0.04 | 0.00 0.01", "Ge10 | -2.62 -0.14 3.00 | -0.06 -0.04 0.03 | 0.00 0.06", "Ge11 | -4.03 -1.61 4.41 | -0.04 0.00 0.04 | 0.00 0.04"]}, "curves_in_HSE06": {"columns": "x | Q in u½Å | the cell's energy in eV above its own minimum, of Bi_Ge–S_Ge(+1) | of Bi_Ge–S_Ge(0). Brackets mark a point that the curve leaves out, as one charge's electrons are changing their state there or before it, and a dash one that wasn't obtained.", "points": ["-2.17 | -8.78 | 2.634 | (2.509)", "-1.67 | -6.75 | 1.433 | (1.361)", "-1.16 | -4.68 | 0.633 | (0.601)", "-0.62 | -2.50 | 0.165 | (0.157)", "0.00 | 0.00 | 0.000 | (-0.005)", "0.25 | 1.01 | 0.023 | (0.004)", "0.50 | 2.02 | 0.089 | (0.021)", "0.75 | 3.03 | 0.192 | 0.009", "1.00 | 4.04 | 0.325 | 0.000", "2.08 | 8.41 | (1.083) | 0.248", "2.68 | 10.82 | (1.501) | 0.590", "3.64 | 14.68 | – | 1.410", "4.58 | 18.47 | – | 2.680"]}, "host_crystal": {"primitive_cell_Å": ["0.0000 2.8289 -2.8289", "-2.8285 -2.8288 0.0000", "0.0000 2.8289 2.8289"], "supercell_matrix": [[3, 6, 3], [3, 0, 3], [3, 0, -3]], "nearest_image_Å": 17, "means_over_directions_in_HSE06": {"optical_permittivity": 15.36, "static_permittivity": 15.4}, "masses_of_one_band_and_valley_in_HSE06": {"electron": {"density_of_states": 0.21, "harmonic_mean": 0.12}, "hole": {"density_of_states": 0.39, "harmonic_mean": 0.077}}}, "notes_on_the_results": {"notes_with_values_in_HSE06_unless_they_name_another_method": ["In Bi_Ge–S_Ge(+1), S has left its site.", "In Bi_Ge–S_Ge(0), S has left its site.", "Bi_Ge–S_Ge(0) is never the lowest charge (a negative U), by at least 0.03 eV: +1 and -1 are equal at 0.69 eV from the valence band's edge.", "In HSE06 and DD-r²SCAN the carrier changes its orbital on the defect between the minima. The curves keep to one orbital, so barriers beyond that change are less sure.", "In r²SCAN a carrier spread over the cell on relaxing, so there are no values."]}, "run_times": ["HSE06 relaxation and search for lower electronic states in our DFT code, 3 runs (216 atoms): 34 to 49 s each on one H100.", "HSE06 in our DFT code: both charges' relaxations, the points of both curves, and the searches for lower electronic states (216 atoms): 424 s on one H100.", "HSE06 relaxation of the perfect supercell, and band edges in the primitive cell, in our DFT code (216 atoms): 15 s on one H100.", "HSE06 electron–phonon couplings with the band edges in our DFT code (216 atoms): 199 s on one H100.", "DD-r²SCAN in our DFT code: both charges' relaxations, the points of both curves, and the searches for lower electronic states (216 atoms): 581 s on one H100.", "DD-r²SCAN relaxation of the perfect supercell, and band edges in the primitive cell, in our DFT code (216 atoms): 21 s on one H200.", "HISS in our DFT code: both charges' relaxations, the points of both curves, and the searches for lower electronic states (216 atoms): 487 s on one H100.", "HISS relaxation of the perfect supercell, and band edges in the primitive cell, in our DFT code (216 atoms): 36 s on one H200.", "r²SCAN in our DFT code: both charges' relaxations, the points of both curves, and the searches for lower electronic states (216 atoms): 4,201 s on 32 vCPUs (AMD EPYC 9755).", "r²SCAN relaxation of the perfect supercell, and band edges in the primitive cell, in our DFT code (216 atoms): 46 s on 32 vCPUs (AMD EPYC)."]}